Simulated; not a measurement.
{"formula": "Y5ScN6", "space_group": "C2/m", "property": "point defect", "of": {"defect": "Zr on Sc's site"}, "method": {"name": "r²SCAN supercell at one k-point, searched from several starting structures in PBEsol, corrected for its size, and set against HSE06's band edges", "program": "VASP 6.6.1, with our DFT code for the band edges and the permittivity, and pydefect 0.10.1 for the correction"}, "notes": ["Charges from +1 to −1 were calculated, in a supercell of 60 atoms whose images lie 9.7 Å apart. There, at one mean-value k-point, away from Γ, VASP relaxed ten defect structures with PBEsol, and then, with r²SCAN, the best at each charge that the defect held. A relaxation stops, often at its first step in the second functional, once it is predicted to gain under 4 meV more in the first or 8 meV in the second, and that gain is counted. One that runs out of steps may have up to 50 meV left. The size correction (after Kumagai and Oba) uses a static permittivity of 94 to 135 by axis.", "N₂ is taken as no richer than at 1000 K and 1 bar, and all else is at 0 K.", "Only the nearest neighbours are listed, so longer bonds may be left out."], "caution": "Some of these results are doubtful; see the notes after them.", "structure": {"cell": {"a": 5.923, "b": 10.26, "c": 5.92, "beta": 109.47}, "sites": [["Y", "2a", 0, 0, 0], ["Y", "4g", 0, 0.335, 0], ["Y", "4h", 0, 0.1669, 0.5], ["Sc", "2d", 0, 0.5, 0.5], ["N", "4i", 0.2568, 0, 0.7452], ["N", "8j", 0.2443, 0.3375, 0.7455]], "relaxed_in": "r²SCAN", "starting_structure": "a calculated one from the Alexandria database"}, "values": {"host_band_gap_eV": 1.07, "stable_charges": [1, 0], "transition_levels": [{"charges": "+1/0", "above_valence_band_eV": 1.07, "below_conduction_band_eV": 0.0, "kind": "shallow donor"}], "formation_energy_with_fermi_level_at_valence_band_top_eV": {"+1": -1.75, "0": -0.69}, "formation_energy_with_fermi_level_in_mid_gap_eV": -1.22, "growth_for_these_energies": {"favours_the_defect": "most", "chemical_potentials_from_elements_at_0_K_eV": {"Zr": -3.31, "Sc": -3.33}, "in_equilibrium_with": ["the phases into which the crystal would decompose, in its place", "solid ScN from the Materials Project", "solid Sc₅ZrN₆ from Alexandria"]}}, "ground_state": {"method": "r²SCAN", "program": "our DFT code", "energy_above_hull_meV_per_atom": 35, "magnetic_order": "none"}, "notes_on_the_results": {"notes": ["Its formation energy is below zero at every Fermi level, so either the crystal takes up this defect in bulk, or a competing phase that would limit it isn't listed.", "Aligned by the mean electrostatic potential, HSE06's valence-band top lies 0.47 eV below r²SCAN's, and its conduction-band bottom 0.05 eV above r²SCAN's, whose gap is 0.55 eV with the supercell's settings. Unless it is said below, a deep level stays put while those edges move, so its depth changes by that edge's shift.", "The level (+1/0) is shallow: no deeper state of its electron was found by a search that began in PBEsol, and a hydrogen-like model with a calculated band mass of 0.23 free-electron masses binds it by under 0.01 eV.", "At a charge of +1, it has 6 N at 2.29 to 2.33 Å, where Sc had 6 N at 2.36 Å.", "These energies put the crystal 35 meV per atom above its competing phases of other formulas, so it is taken as level with them, which narrows the chemical potentials' range or fixes them.", "Where Zr has a partly filled d or f shell, its levels are less sure, since r²SCAN misplaces such a shell. At a charge of −1 the extra electrons spread widely from each of the search's usual starting structures that settled in PBEsol, whose conduction band lies too low. So four distorted starting structures were relaxed again at a k-point where that band lies 0.83 eV higher. None gave a settled structure with those electrons localised in the gap. A DX centre isn't ruled out.", "The remaining notes are on the crystal's structure and ground state.", "At its size, the gap in r²SCAN is typically 20 to 40% too narrow, by our tests, and can be under half the real one."], "on_the_method": {"known_error": "Twenty donors' levels were 0.15 eV from measured ones on average, but the seven deeper than 0.1 eV were 0.4 off and the worst 1.4; formation energies were 0.5 eV off for Schottky and Frenkel pairs, nearly all in halides, and a like calculation of neutral oxygen vacancies was 0.8 eV off."}}, "run_times": {"this_property": ["Our DFT code, r²SCAN single point (12 atoms, 4×4×4 k-mesh): 7 s on 4 vCPUs (AMD EPYC).", "Our DFT code, HSE06 single point with band energies (12 atoms, 100 k-points, bands at 5 k-points): 63 s on 16 vCPUs (AMD EPYC).", "Our DFT code, r²SCAN single point with band energies (12 atoms, 5×5×5 k-mesh, bands at 4 k-points): 13 s on 4 vCPUs (AMD EPYC).", "Our DFT code, r²SCAN DFPT Γ-point phonons, permittivity and Born charges with their ground state (12 atoms, 135 k-points, 525-point k-mesh for the density and further k-points of its own for the field's response): 1.7 min on 16 vCPUs (AMD EPYC).", "pydefect, finite-size charge corrections, 9 runs: 2 to 3 s each on 4 vCPUs (Intel Xeon), summing to 19 s.", "Its runs, timed or not, include those on the perfect crystal, and any on an element, but not those behind its hull of competing phases."]}}